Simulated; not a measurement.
{"formula": "AgBi2IrO8", "space_group": "Cmmm", "property": "Bader charges", "method": {"name": "r²SCAN, with Bader's analysis of the density", "program": "our DFT code", "known_error": "In our tests on over 100 crystals, our DFT code's and VASP's mean charges of an element differed by 0.01 e in the median, and by about 0.3 e at most, in perchlorates, where our DFT code's match a calculation with all the electrons."}, "notes": ["Sites are numbered by element in the order of the structure's list, and are given only where an element's atoms differ by 0.05 e or more.", "A Bader charge is not an oxidation state: in a salt it's usually smaller, and in an alloy it also counts how the atoms share the space.", "Our own script averages the atoms' charges, and gives any maximum of the density on a bond between two like atoms of a non-metal or metalloid to those atoms.", "Electrons between the atoms, as in an electride, count as an atom's unless the density has a maximum there.", "The values leave out spin–orbit coupling.", "The remaining notes are on the crystal's structure and ground state.", "Without a U, r²SCAN can turn an insulating oxide or halide with moments into a metal.", "The magnetic orders were compared without spin–orbit coupling, which is strong on Ir, and can change which is lowest.", "r²SCAN can give a metal moments that are too large, or that the real one lacks, and can choose the wrong order."], "values": {"mean_charges_e": {"Ag": 1.12, "Bi": 2.33, "Ir": 2.19, "O": -1.0}, "charges_of_unlike_sites_e": {"O1": -1.03, "O2": -1.03, "O3": -0.97}, "mean_basin_volumes_Å3": {"Ag": 14.9, "Bi": 15.0, "Ir": 11.2, "O": 12.9}}, "structure": {"cell": {"a": 6.686, "b": 6.83, "c": 6.978}, "sites": [["Ag", "2a", 0, 0, 0], ["Bi", "4l", 0, 0.5, 0.251], ["Ir", "2d", 0, 0, 0.5], ["O", "4g", 0.3037, 0, 0], ["O", "4h", 0.2876, 0, 0.5], ["O", "8n", 0, 0.182, 0.2853]], "relaxed_in": "r²SCAN", "starting_structure": "a calculated one from the Alexandria database"}, "ground_state": {"method": "r²SCAN", "program": "our DFT code", "energy_above_hull_meV_per_atom": 66, "magnetic_order": "antiferromagnetic"}, "notes_on_the_results": {"notes": ["The remaining notes are on the crystal's structure and ground state.", "The crystal's relaxation began in space group P2/m with 12 atoms in the primitive cell, and ended within 0.03 Å of the higher symmetry of space group Cmmm."]}, "run_times": {"this_property": ["Our DFT code, r²SCAN single point with Bader charges (24 atoms, 288 k-points, spin-polarised): 60 s on 16 vCPUs (AMD EPYC)."]}}